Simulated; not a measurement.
{"formula": "CaSiO3", "space_group": "C2/c", "property": "point defect", "of": {"defect": "Dy on Ca's site", "site": ["Ca", "4e", 0, 0.0045, 0.25]}, "method": {"name": "HSE06 supercell at one k-point, with the atoms held where r²SCAN left them after a search in PBEsol, and corrected for its size, with the 4f electrons of Dy held in the core, as many as Dy³⁺ has", "program": "VASP 6.6.1, with our DFT code for the band gap and the permittivities, and pydefect 0.10.1 for the correction", "known_error": "This sort of defect wasn't checked systematically, but donors' levels deeper than 0.1 eV were 0.3 eV from measured ones on average, and anion vacancies' 0.5 eV; any level at which the 4f shell of Dy gains or loses an electron is missing, and so is any charge that needs one."}, "notes": ["This Dy has its usual valence at a charge of +1, so at −1 the last electrons may be trapped on the host's atoms beside it. Only the nearest neighbours are listed, so longer bonds may be left out.", "The remaining notes are on the crystal's structure and ground state.", "A real form can lie above another if it is made at high pressure or temperature. DFT can also misrank two forms, as r²SCAN puts rutile above anatase, and hcp Co above bcc.", "The gap in r²SCAN is typically 20 to 30% too narrow, by our tests."], "caution": "Some of these results are doubtful; see the notes after them.", "structure": {"cell": {"a": 6.826, "b": 11.846, "c": 19.59, "beta": 90.65}, "sites": [["Ca", "4a", 0, 0, 0], ["Ca", "4e", 0, 0.0045, 0.25], ["Ca", "4e", 0, 0.3288, 0.25], ["Ca", "4e", 0, 0.6578, 0.25], ["Ca", "8f", 0.0111, 0.3355, 0.5004], ["Si", "8f", 0.0933, 0.1703, 0.6279], ["Si", "8f", 0.2016, 0.2027, 0.1222], ["Si", "8f", 0.2066, 0.4615, 0.1249], ["O", "8f", 0.0517, 0.0574, 0.8739], ["O", "8f", 0.0561, 0.2815, 0.8748], ["O", "8f", 0.1096, 0.3327, 0.1237], ["O", "8f", 0.1452, 0.1491, 0.1936], ["O", "8f", 0.1523, 0.1546, 0.0479], ["O", "8f", 0.1547, 0.4876, 0.6974], ["O", "8f", 0.1581, 0.4849, 0.5524], ["O", "8f", 0.1911, 0.1721, 0.7022], ["O", "8f", 0.2009, 0.1703, 0.5565]], "relaxed_in": "r²SCAN", "starting_structure": "a measured one from the Crystallography Open Database"}, "values": {"host_band_gap_eV": 6.54, "stable_charges": [1, -1], "transition_levels": [{"charges": "+1/-1", "above_valence_band_eV": 6.11, "below_conduction_band_eV": 0.43}]}, "ground_state": {"method": "r²SCAN", "program": "our DFT code", "energy_above_hull_meV_per_atom": 17, "magnetic_order": "none"}, "notes_on_the_results": {"notes": ["Charges from +1 to −1 were calculated, in a supercell of 180 atoms whose images lie 11.8 Å apart. There, at one mean-value k-point, away from Γ, VASP relaxed 13 defect structures with PBEsol, and then, with r²SCAN, the best at each charge that the defect held. A relaxation stops, often at its first step in the second functional, once it is predicted to gain under 4 meV more in the first or 8 meV in the second, and that gain is counted. One that runs out of steps may have up to 50 meV left. The size correction (after Kumagai and Oba) uses a static permittivity of 7.6 to 10.1 by axis. Of three sites it is on the one that is lowest at a charge of +1, by 0.07 and 0.21 eV in PBEsol. Its other charges were started only there, and on another site its levels may differ. Of the five sites that Ca has, only three were calculated.", "VASP then ran HSE06 on four of the defect's structures and on the perfect cell, with the atoms held. Those are the states that were stable in r²SCAN or might become so, and the hybrid hasn't tested any other charge. The valence-band top is the perfect cell's highest level, moved by r²SCAN's step from its k-point to the true top, and the gap of 6.5 eV is HSE06's by our DFT code.", "As the Fermi level rises through the gap, the defect's charge goes from +1 to −1. (+1/−1) lies 6.11 eV above the valence-band top and 0.43 eV below the conduction-band bottom. It takes more than one electron at once (negative U), and there the charge 0 lies 0.33 eV higher.", "Counting from the valence-band top, the study from r²SCAN's energies, in the same gap, has (+1/−1) at 6.03 eV.", "At a charge of +1, it has 8 O at 2.17 to 2.54 Å, where Ca had 8 O at 2.27 to 2.64 Å. At a charge of −1, it has 8 O at 2.13 to 2.66 Å, where Ca had 8 O at 2.27 to 2.64 Å, and one O atom has moved 0.8 Å off its site.", "The 4f electrons of Dy are held in the core, so any band edge, level or trapping that they would bring is left out. At a charge of −1 the extra electrons spread widely from each of the search's usual starting structures that settled in PBEsol, whose conduction band lies too low. So four distorted starting structures were relaxed again at a k-point where that band lies 0.48 eV higher. The lowest structure that kept those electrons localised was relaxed in r²SCAN at the usual k-point, and kept them there too.", "HSE06 often makes so wide a gap too narrow, by a few tenths of an eV or, in the widest, by over 2 eV, so levels may lie further from one edge or both than is given, and one just inside the true gap may be missed.", "The remaining notes are on the crystal's structure and ground state.", "The crystal lies 17 meV per atom above another structure of this formula, a measured one (COD 9005777) in space group P-1."]}, "run_times": {"this_property": ["Our DFT code, r²SCAN single point (60 atoms, 12 k-points): 9 s on 16 vCPUs (AMD EPYC).", "Our DFT code, HSE06 single point (60 atoms, 9 k-points): 1.7 min on 32 vCPUs (AMD EPYC).", "Our DFT code, r²SCAN single point with band energies (60 atoms, 30 k-points, bands at 4 k-points): 29 s on 16 vCPUs (AMD EPYC).", "Our DFT code, r²SCAN DFPT Γ-point phonons, permittivity and Born charges with their ground state (60 atoms, 12 k-points, further k-points of its own for the field's response): 4.5 min on 16 vCPUs (AMD EPYC).", "pydefect, finite-size charge corrections, 21 runs: 2 to 5 s each on 4 vCPUs (AMD EPYC), summing to 73 s.", "Its runs, timed or not, include those on the perfect crystal, and the semilocal search for the defect's structures."]}}